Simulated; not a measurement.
{"formula": "TiTc", "space_group": "Pm-3m", "property": "Bader charges", "method": {"name": "r²SCAN, with Bader's analysis of the density", "program": "our DFT code", "known_error": "In our tests on over 100 crystals, our DFT code's and VASP's mean charges of an element differed by 0.01 e in the median, and by about 0.3 e at most, in perchlorates, where our DFT code's match a calculation with all the electrons."}, "notes": ["A Bader charge is not an oxidation state: in a salt it's usually smaller, and in an alloy it also counts how the atoms share the space.", "Our own script averages the atoms' charges, and gives any maximum of the density on a bond between two like atoms of a non-metal or metalloid to those atoms.", "Electrons between the atoms, as in an electride, count as an atom's unless the density has a maximum there."], "structure": {"cell": {"a": 3.09}, "sites": [["Ti", "1a", 0, 0, 0], ["Tc", "1b", 0.5, 0.5, 0.5]], "relaxed_in": "r²SCAN", "starting_structure": "a measured one from the Crystallography Open Database"}, "values": {"mean_charges_e": {"Ti": 1.28, "Tc": -1.28}, "mean_basin_volumes_Å3": {"Ti": 9.5, "Tc": 20.0}}, "ground_state": {"method": "r²SCAN", "program": "our DFT code", "energy_above_hull_meV_per_atom": 0, "magnetic_order": "none"}, "run_times": {"this_property": ["Our DFT code, r²SCAN single point with Bader charges (2 atoms, 6,750 k-points): 4 s on 4 vCPUs (AMD EPYC)."]}}